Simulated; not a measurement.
{"formula": "VCoIrGa", "space_group": "F-43m", "property": "magnetic moments under pressure", "method": {"name": "r²SCAN, from cells of slightly less and more volume with the shape and atoms relaxed, at 0 K", "program": "dft", "known_error": "In our tests of r²SCAN on three strongly magnetic metals, the net moment's fall with pressure was within 12% of the measured one in two of them, but three times too small in YFe₂, and in 29 crystals whose d ln m/d ln V was 1 or more, another meta-GGA found no magnetic order in half, and typically differed by a factor of two in the rest."}, "notes": ["The values leave out spin–orbit coupling.", "The remaining notes are on the crystal's structure and ground state.", "r²SCAN can give a metal moments that are too large, or that the real one lacks, and can choose the wrong order."], "structure": {"cell": {"a": 5.931}, "sites": [["V", "4a", 0, 0, 0], ["Co", "4c", 0.25, 0.25, 0.25], ["Ir", "4d", 0.75, 0.75, 0.75], ["Ga", "4b", 0.5, 0.5, 0.5]], "relaxed_in": "r²SCAN", "starting_structure": "a calculated one from the Open Quantum Materials Database"}, "values": {"log_moment_slope_with_log_volume": 0.24, "hydrostatic_bulk_modulus_GPa": 229}, "ground_state": {"method": "r²SCAN", "program": "dft", "energy_above_hull_meV_per_atom": 0, "magnetic_order": "ferromagnetic"}, "notes_on_the_results": {"notes": ["With 2% less and more volume (steps of 0.02 in ln V), and the shape and atoms relaxed, in the same magnetic order, the pressure changes by +4.79 and −4.37 GPa, which is a bulk modulus of 229 GPa.", "The integral of the spin density's size, which is 0.59 μB per atom, changes by −0.46% when squeezed and by +0.48% when stretched, so d ln m/d ln V is 0.24. The net moment doesn't change."]}, "run_times": {"this_property": ["r²SCAN relaxation in a fixed cell, 3 runs (4 atoms, 16×16×16 k-mesh, spin-polarised, 1 step): 12 to 15 s each on 16 vCPUs (Intel Xeon), summing to 40 s."]}}